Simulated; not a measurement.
{"formula": "Cu2TiSe3", "space_group": "C2/m", "property": "point defect", "of": {"defect": "Ti on Cu's site", "site": ["Cu", "4i", 0.0418, 0, 0.1635]}, "method": {"name": "r²SCAN supercell at one k-point, searched from several starting structures in PBEsol, corrected for its size, and set against HSE06's band edges", "program": "VASP 6.6.1, with our DFT code for the band edges and the permittivity, and pydefect 0.10.1 for the correction"}, "notes": ["The remaining notes are on the crystal's structure and ground state.", "r²SCAN puts Cu's and Ag's filled d levels too high, so such a compound's gap is typically 0.6 to 1.1 eV too narrow, and can close."], "caution": "Some of these results are doubtful; see the notes after them.", "values": {"host_band_gap_eV": 0.84, "stable_charges": [3, 2, 1, 0], "further_charges_may_be_stable": true, "transition_levels": [{"charges": "+3/+2", "above_valence_band_eV": 0.13, "below_conduction_band_eV": 0.71}, {"charges": "+2/+1", "above_valence_band_eV": 0.23, "below_conduction_band_eV": 0.61}, {"charges": "+1/0", "above_valence_band_eV": 0.79, "below_conduction_band_eV": 0.05, "kind": "probably a shallow donor"}], "formation_energy_with_fermi_level_at_valence_band_top_eV": {"+3": 0.26, "+2": 0.39, "+1": 0.62, "0": 1.41}, "formation_energy_with_fermi_level_in_mid_gap_eV": 1.04, "growth_for_these_energies": {"favours_the_defect": "most", "chemical_potentials_from_elements_at_0_K_eV": {"Ti": -2.51, "Cu": 0.0}, "in_equilibrium_with": ["elemental Cu", "solid TiSe₂ from the Materials Project"]}, "opposite_growth": {"chemical_potentials_from_elements_at_0_K_eV": {"Ti": -3.07, "Cu": -0.13}, "in_equilibrium_with": ["solid Cu₃TiSe₄ from OQMD"], "adds_to_formation_energy_eV": 0.43}, "unpaired_electrons": {"+3": 0, "+2": 1, "+1": 2, "0": 3}, "capture_of_a_carrier": {"charge_before": 2, "captures": "electron", "zero_phonon_line_eV": 0.61, "relaxation_energy_eV": 0.12, "mean_phonon_energy_meV": 21, "huang_rhys_factor": 5.8, "classical_barrier_to_nonradiative_capture_eV": 0.48, "emission_peak_if_radiative_eV": 0.49, "emission_width_at_300_K_eV": 0.19}}, "structure": {"cell": {"a": 18.724, "b": 3.758, "c": 6.691, "beta": 95.09}, "sites": [["Cu", "4i", 0.0418, 0, 0.1635], ["Cu", "4i", 0.2898, 0, 0.5626], ["Ti", "4i", 0.3532, 0, 0.9427], ["Se", "4i", 0.0901, 0, 0.8431], ["Se", "4i", 0.2448, 0, 0.2107], ["Se", "4i", 0.4172, 0, 0.6409]], "relaxed_in": "r²SCAN", "starting_structure": "a calculated one, made by putting other elements into a structure from the Materials Project or the Crystallography Open Database and relaxing it with the learned potential PET-OMat"}, "ground_state": {"method": "r²SCAN", "program": "our DFT code", "energy_above_hull_meV_per_atom": 0, "magnetic_order": "none"}, "notes_on_the_results": {"notes": ["Charges from +3 to −1 were calculated, in a supercell of 48 atoms whose images lie 10.1 Å apart. There, at one mean-value k-point, away from Γ, VASP relaxed 22 defect structures with PBEsol, and then, with r²SCAN, the best at each charge that the defect held. A relaxation stops, often at its first step in the second functional, once it is predicted to gain under 4 meV more in the first or 8 meV in the second, and that gain is counted. One that runs out of steps may have up to 50 meV left. The size correction (after Kumagai and Oba) uses a static permittivity of 12 to 31 by axis, from our DFT code's perturbation theory with r²SCAN. That functional gives this crystal a direct gap of only 0.47 eV, so the permittivity is a rough one, from a coarse k-mesh that avoids the points of high symmetry. Of two sites it is on the one that is lowest at a charge of +3, by 0.46 eV in PBEsol. Its other charges were started only there, and on another site its levels may differ.", "Aligned by the mean electrostatic potential, HSE06's valence-band top lies 0.35 eV below r²SCAN's, and its conduction-band bottom 0.16 eV above r²SCAN's, whose gap is 0.33 eV with the supercell's settings. Unless it is said below, a deep level stays put while those edges move, so its depth changes by that edge's shift.", "At a charge of 0 the electron has a wide orbital made of the band's own states, so that electron's energy is counted from the conduction-band bottom, and moves with it from r²SCAN to HSE06.", "At a charge of +3, it has 4 Se at 2.39 to 2.45 Å and 1 Cu at 2.80 Å, where Cu had 4 Se at 2.38 to 2.47 Å, 1 Cu at 2.58 Å and 2 Ti at 2.85 Å (of which 2 Ti are now 3.35 Å away), and lies 0.4 Å off the site. At a charge of +2, with one unpaired electron and 80% of the atoms' spin on two Ti, it has 4 Se at 2.39 to 2.47 Å and 1 Cu at 2.78 Å, where Cu had 4 Se at 2.38 to 2.47 Å, 1 Cu at 2.58 Å and 2 Ti at 2.85 Å (of which 2 Ti are now 3.10 to 3.33 Å away), and lies 0.3 Å off the site. At a charge of +1, with two unpaired electrons and 84% of the atoms' spin on three Ti, it has 4 Se at 2.40 to 2.49 Å and 1 Cu at 2.77 Å, where Cu had 4 Se at 2.38 to 2.47 Å, 1 Cu at 2.58 Å and 2 Ti at 2.85 Å (of which 2 Ti are now 3.10 Å away). At a charge of 0, with three unpaired electrons and 80% of the atoms' spin on three Ti, it has 4 Se at 2.41 to 2.51 Å, 1 Cu at 2.76 Å and 2 Ti at 3.01 Å, where Cu had 4 Se at 2.38 to 2.47 Å, 1 Cu at 2.58 Å and 2 Ti at 2.85 Å.", "At a charge of +2 the defect can capture an electron from the conduction-band bottom, which frees 0.61 eV. The atoms then move, by 2.2 amu^½ Å in mass-weighted distance, and give 0.12 eV to phonons, so the emission peaks at 0.49 eV. By the forces that set off that motion, the phonons' mean energy is 21 meV, and so the Huang–Rhys factor is 5.8. That makes the band 0.12 eV wide at half its height in the cold, and 0.19 eV at 300 K. The two states' parabolas cross 0.48 eV up, which is the classical barrier to capture without light. Any error in HSE06's gap passes into these energies. Stiff modes rule the phonons' mean energy, so the Huang–Rhys factor is a lower bound. This isn't the light of a transition within Ti's own d or f shells, which wasn't calculated. In our tests in GaN, this method's emission peaks were 0.15 to 0.9 eV too low.", "Where Ti has a partly filled d or f shell, its levels are less sure, since r²SCAN misplaces such a shell. At a charge of −1 a state with two unpaired electrons lay lowest in PBEsol, but had some of its charge in a band. So the one that was kept, with no unpaired electrons, may be an excited state, and that charge more stable than it seems. That near the valence-band top, and at so high a charge, (+3/+2) and (+2/+1) may not lie in the gap at all, given the error of the correction for the cell's size.", "With the Fermi level at the valence-band top, the formation energy is 2.88 eV at a charge of −1. By these runs that charge is never stable, and in a larger cell the defect may not keep it.", "The level (+1/0) is probably shallow, since nearly all of its depth is the correction for the cell's size. The level (+3/+2) lies inside r²SCAN's own valence band, and would leave the gap if it moved with that edge to HSE06's. The level (+2/+1) lies inside r²SCAN's own valence band, and would leave the gap if it moved with that edge to HSE06's. The charge +2 is stable by only 0.05 eV, which is within this method's error, so it may not be stable at all. Each charge's spin was chosen at a k-point that splits degenerate levels, and in PBEsol unless another came close there, so a higher one may be the true one. Only the nearest neighbours are listed, so longer bonds may be left out."], "on_the_method": {"known_error": "This sort of defect wasn't checked systematically, but donors' levels deeper than 0.1 eV were 0.4 eV from measured ones on average, and anion vacancies' 0.6 eV; formation energies were 0.5 eV off for Schottky and Frenkel pairs, nearly all in halides, and a like calculation of neutral oxygen vacancies was 0.8 eV off."}}, "run_times": {"this_property": ["Our DFT code, r²SCAN single point (12 atoms, 36 k-points): 9 s on 4 vCPUs (Intel Xeon).", "Our DFT code, HSE06 single point with band energies (12 atoms, 80 k-points, bands at 4 k-points): 4.3 min on 16 vCPUs (AMD EPYC).", "Our DFT code, HSE06 single point (12 atoms, 80 k-points): 3.1 min on 16 vCPUs (AMD EPYC).", "Our DFT code, r²SCAN single point with band energies (12 atoms, 135 k-points, bands at 4 k-points): 23 s on 4 vCPUs (Intel Xeon).", "Our DFT code, r²SCAN DFPT permittivity and Born charges with their ground state (12 atoms, 36 k-points): 3.6 min on 16 vCPUs (AMD EPYC).", "Our DFT code, r²SCAN DFPT Γ-point phonons with their ground state (12 atoms, 36 k-points): 16 min on 16 vCPUs (AMD EPYC).", "pydefect, finite-size charge corrections, 31 runs: 2 to 3 s each on 4 vCPUs (AMD EPYC), summing to 80 s.", "Its runs, timed or not, include those on the perfect crystal, and any on an element, but not those behind its hull of competing phases."]}}